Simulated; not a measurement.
{"formula": "Zn2TeSe", "space_group": "R3m", "property": "phonon spectrum", "method": {"name": "harmonic phonons by finite displacements in r²SCAN+rVV10", "program": "The DFT code for the forces and phonopy 4.13 for the interpolation, with our own scripts for the force constants and sums", "known_error": "In our tests of r²SCAN on insulators without moments, the highest optical frequency at Γ, without any longitudinal shift, was typically 1.3% from the measured one (91 crystals) and the entropy at 298 K 1.2% (62), with nine in ten within about 6 and 4%, but one soft polar mode was 30% too low."}, "notes": ["The force constants are from frozen waves at 8 distinct wavevectors, on a superlattice that is at least 16 Å across.", "The LO–TO splitting is from Born charges and ε∞ found by perturbation theory with r²SCAN.", "The optical frequencies at Γ are without the shift of the longitudinal modes.", "The sums over the modes are given whether or not the crystal survives to each temperature, and leave out anharmonicity and thermal expansion.", "An instability between the calculated wavevectors could be missed, as could a weak one to a uniform strain.", "The Debye temperature is that of a Debye spectrum with the same mean frequency, and can lie far from the usual one, which rests on the sound waves.", "The dispersion's lines are in the reciprocal axes of the conventional cell, and run from Γ up to the wave that doubles the primitive cell. A point with * is interpolated, which is least sure for the lowest branches, and can make a real mode imaginary. At ζ = 0 the longitudinal modes have their shift for that direction.", "Wavevectors q are in the reciprocal axes of the conventional cell.", "The values leave out spin–orbit coupling.", "The remaining notes are on the crystal's structure and ground state.", "Without spin–orbit coupling, a narrow gap in r²SCAN+rVV10 of a compound of Sb, Te, Hg or Tl can be too wide as well as too narrow.", "With spin–orbit coupling a gap in r²SCAN+rVV10 is usually too narrow, so it needn't be nearer the real one than the gap without."], "caution": "The crystal's structure or ground state is in some doubt; see the notes after the results.", "values": {"has_imaginary_modes": false, "highest_frequency_cm-1": 238, "optical_frequencies_at_gamma_cm-1": [47, 47, 157, 180, 184, 184, 196, 196, 214], "highest_longitudinal_frequency_at_gamma_cm-1": 238, "frequencies_at_zone_boundary_cm-1": {"q = (0, 0, 3/2)": [36, 36, 42, 42, 96, 109, 183, 183, 195, 195, 203, 236], "q = (0, 1/2, 1)": [44, 47, 62, 65, 154, 170, 179, 182, 185, 198, 198, 214], "q = (1/2, 0, 1/2)": [51, 67, 76, 81, 142, 143, 181, 181, 191, 196, 197, 220]}, "dispersion_cm-1": {"(ζ, 0, 0)": {"ζ = 0": [0, 0, 0, 47, 47, 157, 180, 184, 190, 196, 214, 224], "ζ = 3/8*": [48, 59, 65, 81, 125, 157, 174, 181, 193, 196, 204, 218], "ζ = 3/4": [49, 54, 60, 79, 103, 130, 178, 181, 195, 198, 208, 224], "ζ = 9/8*": [29, 48, 52, 60, 78, 126, 183, 183, 195, 197, 205, 230], "ζ = 3/2": [44, 47, 62, 65, 154, 170, 179, 182, 185, 198, 198, 214]}, "(ζ, ζ, 0)": {"ζ = 0": [0, 0, 0, 47, 47, 157, 180, 184, 190, 196, 214, 224], "ζ = 1/6*": [41, 62, 69, 80, 99, 149, 173, 183, 194, 198, 209, 217], "ζ = 1/4": [54, 75, 77, 86, 129, 156, 168, 181, 190, 199, 202, 218], "ζ = 1/3*": [61, 69, 78, 86, 144, 154, 173, 177, 186, 196, 204, 217], "ζ = 1/2": [44, 47, 62, 65, 154, 170, 179, 182, 185, 198, 198, 214]}, "(0, 0, ζ)": {"ζ = 0": [0, 0, 0, 47, 47, 157, 184, 184, 191, 196, 196, 238], "ζ = 3/8*": [10, 10, 28, 47, 47, 151, 184, 184, 194, 195, 195, 237], "ζ = 3/4*": [20, 20, 47, 47, 56, 138, 183, 183, 195, 195, 199, 237], "ζ = 9/8*": [30, 30, 45, 45, 80, 122, 183, 183, 195, 195, 202, 236], "ζ = 3/2": [36, 36, 42, 42, 96, 109, 183, 183, 195, 195, 203, 236]}}, "density_of_states": {"bin_width_cm-1": 20, "percent_of_modes": [0, 2, 12, 17, 4, 2, 4, 8, 9, 25, 14, 2]}, "mean_frequency_cm-1": 140, "mean_frequency_by_element_cm-1": {"Zn": 143, "Te": 124, "Se": 152}, "debye_temperature_of_the_mean_frequency_K": 269, "widest_gap_cm-1": 0, "zero_point_energy_meV_per_atom": 26.1, "vibrational_free_energy_meV_per_atom": {"50 K": 25, "100 K": 20, "200 K": -4, "298 K": -38, "600 K": -188, "1000 K": -447}, "vibrational_entropy_J_per_K_mol_atoms": {"50 K": 5.7, "100 K": 15.0, "200 K": 29.2, "298 K": 38.5, "600 K": 55.5, "1000 K": 68.2}, "isochoric_heat_capacity_J_per_K_mol_atoms": {"50 K": 9.3, "100 K": 17.6, "200 K": 22.6, "298 K": 23.8, "600 K": 24.7, "1000 K": 24.8}, "isochoric_specific_heat_at_298_K_J_per_g_K": 0.283, "mean_on_site_force_constant_N_per_m": {"Zn": 94, "Te": 144, "Se": 123}, "rms_displacement_along_one_axis_at_298_K_Å": {"Zn": 0.119, "Te": 0.103, "Se": 0.101}, "rms_displacement_along_one_axis_at_0_K_Å": {"Zn": 0.049, "Te": 0.039, "Se": 0.043}, "rms_displacement_by_axis_at_298_K_Å": {"Zn": {"c": 0.117, "perpendicular to c": 0.12}, "Te": {"c": 0.101, "perpendicular to c": 0.104}, "Se": {"c": 0.101, "perpendicular to c": 0.101}}}, "structure": {"cell": {"a": 4.151, "c": 20.311}, "sites": [["Zn", "3a", 0, 0, 0], ["Zn", "3a", 0, 0, 0.4894], ["Te", "3a", 0, 0, 0.6189], ["Se", "3a", 0, 0, 0.1201]], "relaxed_in": "r²SCAN+rVV10", "starting_structure": "a calculated one from the Materials Project"}, "ground_state": {"method": "r²SCAN+rVV10", "program": "dft", "energy_above_hull_meV_per_atom": 31, "magnetic_order": "none"}, "notes_on_the_results": {"notes": ["The zone's boundary is listed only where a wave doubles the cell. The softest mode there has 59% of its kinetic energy on Te and 37% on Zn, and moves the atoms mostly perpendicular to c.", "The spectrum has no gap wider than 6 cm⁻¹.", "The remaining notes are on the crystal's structure and ground state.", "Another structure of this formula, one from Alexandria in space group I-42d, lies 17 meV per atom below the crystal."]}, "run_times": {"this_property": ["r²SCAN+rVV10 single point, 29 runs: from 10 s (4 atoms, 256 k-points) to 39 s (8 atoms, 128 k-points) on 4 vCPUs (AMD EPYC), summing to 11 min.", "r²SCAN+rVV10 single point, 29 runs (16 atoms, 64 k-points): 19 to 26 s each on 16 vCPUs (AMD EPYC), summing to 11 min.", "r²SCAN DFPT permittivity and Born charges with their ground state (4 atoms, 256 k-points, 864-point k-mesh for the density and further k-points of its own for the field's response): 63 s on 4 vCPUs (AMD EPYC).", "phonopy, phonon spectrum and thermal properties from given force constants (4 atoms): 2 s on 4 vCPUs (Intel Xeon).", "phonopy, phonon density of states from given force constants (4 atoms): 1 s on 4 vCPUs (Intel Xeon).", "phonopy, phonon dispersion from given force constants (4 atoms): 1 s on 4 vCPUs (Intel Xeon).", "Together these used 3.7 vCPU-hours."]}}